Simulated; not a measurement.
{"material": "amorphous SiO₂/largely crystalline HfO₂ with an oxide layer of 75% Lu and 25% Nb", "family": "dipole layers between amorphous silica and largely crystalline hafnia", "design": {"dopant": "Lu", "codopant": "Nb", "share": 25}, "added_cations_1e14_per_cm2": {"Lu": 5.44, "Nb": 1.81}, "method": "Learned potentials made this structure. NEP89 quenched the two films, and PET-MAD relaxed them, and then, with every mass set to 25 u, melted the middle of the stack at 5000 K, held it at 3200 K for 4.5 ps, cooled it to 1400 K in 9 ps and then to 100 K, and relaxed it. r²SCAN at 500 eV (PAW, Γ point, dipole correction) then relaxed it for up to 12 steps, towards 0.12 eV/Å. Atoms tagged 0 stayed where the potentials put them, and those tagged 2 moved as one body. The undoped stacks' and crystalline oxides' values were calculated beforehand in the DFT code, with the same PAW files. A threshold shift is the vacuum step of a blank, which is the same stack with a layer of HfO₂, less this stack's.", "check_against_measurements": "This method missed its check: for six elements, differences between mean shifts were 0.32 V off, where 0.25 was allowed and predicting no change gives 0.44. That supports a large change's direction, and not its size. The other quantities are unchecked. No measured shift was compared for Lu. No measured shift was compared for Nb.", "limits": "There is no silicon channel, gate metal or fixed charge, and the layer was put at the interface by hand. The potentials have no explicit long-range electrostatics. PET-MAD's energies favour large dipoles more than r²SCAN's do, so it probably exaggerates differences between layers. The slab's free faces can set its gap. The melt's height is fixed by an assumed volume for each oxide, which the added thickness mostly repeats.", "note": "This is one small glass. Its step scatters from glass to glass by 0.6 to 1.2 V, depending on the layer, so only the mean of many is a prediction. A state's shares are as the DFT code divides it among the atoms, and another division would give other shares.", "zero_of_the_shifts": "The blank only adds HfO₂ to HfO₂, which should shift nothing, yet its vacuum step lies 0.26 ± 0.05 V from that of the stack with no layer, for an unknown cause. So the zero of these shifts is unsure by about that much, and those from the blank were mostly more negative than the measured ones. This layer's mean shift is negative from the blank and positive from the stack with no layer, so the calculation doesn't show which way it moves a threshold.", "threshold_shift_of_all_cells_V": {"mean": -0.088, "standard_error": 0.078, "cells": 126, "mean_from_the_stack_with_no_layer": 0.186}, "r2SCAN": {"vacuum_step_hafnia_less_silica_eV": -1.845, "slab_gap_eV": 3.105, "highest_filled_state_shares": {"Si": 0.0, "O": 0.94, "Hf": 0.03, "Nb": 0.0, "Lu": 0.03}, "lowest_empty_state_shares": {"Si": 0.01, "O": 0.34, "Hf": 0.05, "Nb": 0.59, "Lu": 0.02}, "threshold_shift_V": 1.224, "largest_force_left_eV_per_angstrom": 0.089, "dopants": {"Lu": {"effective_coordination_number": 4.34, "oxygen_bond_angstrom": 2.163, "share_of_its_oxygens_on_Si": 0.42, "share_of_its_oxygens_on_Hf": 0.54}, "Nb": {"effective_coordination_number": 5.01, "oxygen_bond_angstrom": 1.94, "share_of_its_oxygens_on_Si": 0.27, "share_of_its_oxygens_on_Hf": 0.73}}, "Si_O_Si_bridges": 38, "oxygens_on_one_Si": 20, "O_O_bonds": 0}, "structure_from_the_learned_potentials": {"cell_angstrom": [10.5, 10.5, 30.0], "elements": "Si O O Si Si O O O O Si O O O Si O Si O Si O O O O Si O Si Si Si Si O O Si O O O Si Si Si Si O O O O Si O O O Si O O O O O O O O Si O O O O O O O O O Si O Si O Si O Si O O O Hf O O Hf O Hf Hf Hf O O Hf Hf O Hf O O O Hf O Hf O O O O O Hf Hf O O Hf O Hf O O O O O O Hf Hf O O Hf O O O O O Hf O Hf O O O Hf O Hf O O O Hf Hf O O Hf O O O O O Nb O Nb O Lu Lu O O O Lu Lu O O O O O Lu O O Lu O", "tags": "0111101011101010110111000111001100110100100001010011111111011110001000012122112121212112222112111121222122111121111221221211222222122112121121211111111111111111111111", "positions_angstrom": [[6.169, 8.598, 8.78], [0.243, 10.211, 12.21], [9.837, 3.18, 10.04], [9.33, 10.022, 11.4], [4.854, 2.557, 16.814], [3.147, 6.063, 7.021], [2.533, 5.81, 11.708], [7.966, 6.501, 6.277], [5.369, 8.059, 10.08], [7.207, 0.131, 13.682], [5.79, 3.9, 16.666], [3.481, 0.656, 8.44], [4.594, 5.744, 13.869], [1.668, 5.991, 7.711], [8.087, 10.026, 12.438], [1.436, 3.488, 6.412], [2.897, 10.193, 12.245], [0.926, 8.344, 15.166], [7.749, 8.847, 8.971], [8.153, 6.314, 13.74], [5.195, 1.068, 10.454], [1.545, 8.116, 11.191], [9.06, 3.06, 6.757], [9.16, 4.525, 7.402], [2.323, 1.757, 8.628], [10.287, 4.114, 11.28], [5.163, 4.822, 12.678], [1.481, 6.573, 10.738], [2.502, 4.258, 5.398], [5.231, 5.897, 5.621], [8.571, 7.686, 9.751], [9.133, 4.146, 12.412], [0.892, 1.212, 9.15], [1.892, 6.64, 9.191], [6.058, 7.13, 11.221], [8.078, 4.718, 13.513], [6.396, 6.218, 6.765], [1.551, 9.264, 12.316], [6.425, 4.864, 7.702], [9.197, 1.808, 7.791], [3.813, 5.802, 16.381], [5.918, 7.503, 7.62], [6.14, 3.351, 7.125], [2.119, 2.193, 7.076], [5.834, 2.175, 8.194], [2.87, 2.651, 9.851], [3.899, 4.96, 6.048], [5.871, 7.924, 12.593], [10.445, 3.09, 5.817], [4.702, 3.563, 6.376], [1.716, 8.425, 13.723], [8.056, 1.391, 14.242], [0.111, 5.678, 10.879], [1.202, 3.52, 11.911], [5.332, 5.675, 11.33], [2.329, 4.485, 12.609], [3.88, 3.733, 12.483], [9.119, 0.671, 10.274], [7.493, 2.953, 6.242], [4.434, 8.04, 15.227], [7.575, 6.825, 10.704], [9.523, 8.555, 10.717], [1.643, 9.486, 16.062], [9.209, 6.753, 8.608], [0.376, 6.528, 6.79], [5.028, 0.92, 8.859], [5.207, 9.458, 18.152], [9.854, 1.72, 9.273], [5.696, 10.062, 8.359], [9.309, 6.097, 7.16], [1.32, 4.409, 7.771], [4.853, 6.446, 15.286], [7.362, 10.162, 22.784], [7.389, 2.995, 19.323], [2.108, 2.427, 24.549], [5.613, 3.798, 23.074], [8.665, 3.077, 17.185], [1.833, 3.59, 20.893], [3.864, 6.382, 24.177], [2.398, 8.681, 20.879], [2.112, 3.797, 23.076], [8.04, 7.687, 15.276], [9.112, 9.048, 23.077], [9.009, 8.478, 20.84], [5.615, 5.237, 24.6], [3.857, 10.128, 19.92], [0.401, 8.231, 20.305], [7.361, 7.636, 22.592], [0.364, 6.384, 24.177], [0.359, 7.636, 22.592], [9.112, 7.678, 24.55], [9.208, 4.156, 20.97], [6.932, 10.192, 17.261], [5.614, 10.487, 24.599], [0.279, 4.279, 19.645], [2.688, 10.125, 18.303], [8.978, 0.465, 16.75], [0.431, 2.191, 15.642], [2.109, 7.677, 24.552], [1.902, 4.715, 14.104], [2.111, 9.048, 23.078], [7.364, 6.383, 24.176], [3.857, 7.636, 22.593], [7.118, 9.527, 14.946], [0.362, 1.134, 24.174], [0.362, 10.161, 22.786], [0.512, 1.388, 20.699], [5.696, 3.674, 21.034], [0.405, 10.165, 19.741], [0.714, 6.318, 19.639], [0.358, 2.385, 22.59], [5.146, 1.167, 20.284], [9.1, 6.235, 16.355], [7.706, 4.775, 16.916], [7.349, 4.736, 20.255], [9.112, 10.486, 24.6], [3.856, 2.385, 22.591], [7.253, 1.482, 20.494], [0.364, 4.912, 22.787], [2.113, 10.486, 24.601], [6.577, 4.173, 13.065], [5.61, 2.428, 24.545], [9.09, 1.151, 21.056], [3.845, 2.838, 20.413], [2.115, 5.235, 24.602], [3.863, 1.134, 24.175], [9.109, 2.428, 24.546], [3.862, 4.912, 22.786], [5.61, 7.678, 24.548], [9.112, 3.799, 23.074], [7.436, 10.421, 19.195], [7.363, 1.135, 24.173], [3.862, 10.161, 22.787], [9.058, 5.306, 18.648], [6.126, 6.419, 20.662], [5.612, 9.049, 23.076], [4.22, 6.872, 20.686], [7.358, 2.388, 22.59], [3.964, 7.152, 18.717], [4.609, 5.161, 18.113], [9.113, 5.237, 24.6], [3.785, 4.989, 19.959], [7.363, 4.914, 22.784], [6.532, 5.513, 18.462], [1.056, 4.766, 17.66], [0.053, 6.445, 17.594], [7.621, 8.307, 17.329], [9.098, 2.068, 15.719], [4.175, 3.043, 18.324], [3.645, 1.697, 11.51], [1.889, 3.761, 15.888], [3.58, 2.602, 15.856], [1.207, 6.983, 16.081], [5.294, 8.843, 20.847], [3.496, 8.563, 17.157], [4.513, 9.188, 13.39], [8.364, 3.988, 14.952], [0.356, 2.344, 18.979], [9.845, 8.498, 14.96], [2.619, 1.133, 20.553], [5.786, 1.271, 16.721], [7.15, 8.314, 19.735], [5.656, 0.405, 13.31], [0.103, 8.255, 18.175], [0.59, 0.005, 17.664], [6.405, 6.329, 15.771]]}, "structure_after_r2SCAN": {"cell_angstrom": [10.5, 10.5, 30.0], "elements": "Si O O Si Si O O O O Si O O O Si O Si O Si O O O O Si O Si Si Si Si O O Si O O O Si Si Si Si O O O O Si O O O Si O O O O O O O O Si O O O O O O O O O Si O Si O Si O Si O O O Hf O O Hf O Hf Hf Hf O O Hf Hf O Hf O O O Hf O Hf O O O O O Hf Hf O O Hf O Hf O O O O O O Hf Hf O O Hf O O O O O Hf O Hf O O O Hf O Hf O O O Hf Hf O O Hf O O O O O Nb O Nb O Lu Lu O O O Lu Lu O O O O O Lu O O Lu O", "tags": "0111101011101010110111000111001100110100100001010011111111011110001000012122112121212112222112111121222122111121111221221211222222122112121121211111111111111111111111", "positions_angstrom": [[6.169, 8.598, 8.78], [0.307, 10.223, 12.194], [9.879, 3.183, 10.039], [9.387, 10.019, 11.394], [5.102, 2.584, 16.802], [3.147, 6.063, 7.021], [2.582, 5.841, 11.729], [7.966, 6.501, 6.277], [5.404, 8.052, 10.096], [7.365, 0.122, 13.742], [5.978, 3.955, 16.61], [3.481, 0.656, 8.44], [4.712, 5.728, 13.897], [1.668, 5.991, 7.711], [8.18, 9.982, 12.47], [1.436, 3.488, 6.412], [2.953, 10.239, 12.231], [1.049, 8.404, 15.168], [7.749, 8.847, 8.971], [8.206, 6.294, 13.783], [5.176, 1.081, 10.456], [1.609, 8.136, 11.185], [9.06, 3.06, 6.757], [9.16, 4.525, 7.402], [2.323, 1.757, 8.628], [10.347, 4.118, 11.273], [5.258, 4.813, 12.694], [1.524, 6.589, 10.746], [2.502, 4.258, 5.398], [5.231, 5.897, 5.621], [8.596, 7.705, 9.745], [9.208, 4.149, 12.412], [0.892, 1.212, 9.15], [1.892, 6.64, 9.191], [6.11, 7.147, 11.246], [8.163, 4.699, 13.525], [6.396, 6.218, 6.765], [1.623, 9.289, 12.301], [6.425, 4.864, 7.702], [9.197, 1.808, 7.791], [3.915, 5.761, 16.377], [5.918, 7.503, 7.62], [6.14, 3.351, 7.125], [2.119, 2.193, 7.076], [5.834, 2.175, 8.194], [2.88, 2.698, 9.805], [3.899, 4.96, 6.048], [5.911, 7.94, 12.618], [10.445, 3.09, 5.817], [4.702, 3.563, 6.376], [1.82, 8.471, 13.716], [8.264, 1.363, 14.265], [0.162, 5.687, 10.892], [1.274, 3.535, 11.905], [5.413, 5.678, 11.353], [2.397, 4.503, 12.611], [3.947, 3.76, 12.473], [9.132, 0.681, 10.291], [7.493, 2.953, 6.242], [4.502, 8.042, 15.219], [7.63, 6.861, 10.74], [9.588, 8.575, 10.67], [1.775, 9.556, 16.044], [9.209, 6.753, 8.608], [0.376, 6.528, 6.79], [5.028, 0.92, 8.859], [5.338, 9.582, 18.08], [9.854, 1.72, 9.273], [5.696, 10.062, 8.359], [9.309, 6.097, 7.16], [1.32, 4.409, 7.771], [4.95, 6.458, 15.301], [7.663, 10.206, 22.78], [7.712, 2.942, 19.418], [2.409, 2.47, 24.546], [5.914, 3.841, 23.071], [8.865, 3.122, 17.214], [2.118, 3.643, 20.887], [4.165, 6.425, 24.174], [2.695, 8.721, 20.868], [2.413, 3.84, 23.073], [8.176, 7.679, 15.298], [9.412, 9.092, 23.073], [9.33, 8.505, 20.868], [5.916, 5.28, 24.597], [4.14, 10.172, 19.88], [0.703, 8.288, 20.284], [7.662, 7.68, 22.589], [0.665, 6.427, 24.174], [0.66, 7.679, 22.589], [9.413, 7.721, 24.547], [9.512, 4.199, 20.975], [7.124, 10.19, 17.279], [5.915, 10.53, 24.596], [0.572, 4.339, 19.657], [2.857, 10.16, 18.319], [9.147, 0.504, 16.79], [0.636, 2.172, 15.755], [2.41, 7.72, 24.549], [2.006, 4.672, 14.123], [2.412, 9.091, 23.075], [7.665, 6.426, 24.173], [4.158, 7.679, 22.59], [7.278, 9.535, 15.021], [0.663, 1.177, 24.171], [0.663, 10.204, 22.783], [0.797, 1.431, 20.698], [5.956, 3.724, 21.042], [0.656, 10.219, 19.734], [1.023, 6.374, 19.611], [0.659, 2.428, 22.587], [5.42, 1.206, 20.281], [9.276, 6.251, 16.34], [7.908, 4.79, 16.903], [7.627, 4.715, 20.264], [9.413, 10.53, 24.597], [4.156, 2.428, 22.588], [7.561, 1.414, 20.537], [0.665, 4.956, 22.784], [2.414, 10.529, 24.597], [6.662, 4.143, 13.083], [5.91, 2.471, 24.542], [9.391, 1.106, 21.129], [4.137, 2.873, 20.408], [2.416, 5.278, 24.598], [4.164, 1.177, 24.172], [9.41, 2.471, 24.543], [4.163, 4.955, 22.783], [5.911, 7.721, 24.545], [9.413, 3.842, 23.071], [7.662, 10.378, 19.223], [7.664, 1.178, 24.17], [4.162, 10.204, 22.783], [9.298, 5.384, 18.674], [6.425, 6.447, 20.668], [5.912, 9.092, 23.072], [4.524, 6.912, 20.67], [7.659, 2.431, 22.586], [4.283, 7.191, 18.688], [4.845, 5.201, 18.089], [9.414, 5.28, 24.597], [4.063, 5.032, 19.943], [7.664, 4.957, 22.781], [6.776, 5.425, 18.497], [1.254, 4.816, 17.65], [0.238, 6.49, 17.598], [7.799, 8.29, 17.387], [9.282, 2.086, 15.748], [4.434, 3.066, 18.316], [3.616, 1.75, 11.477], [2.129, 3.769, 15.932], [3.795, 2.539, 15.877], [1.363, 7.05, 16.073], [5.582, 8.877, 20.811], [3.634, 8.603, 17.162], [4.577, 9.248, 13.404], [8.503, 3.965, 14.952], [0.619, 2.401, 18.985], [9.966, 8.529, 14.961], [2.896, 1.168, 20.556], [6.111, 1.356, 16.722], [7.495, 8.278, 19.758], [5.814, 0.401, 13.392], [0.284, 8.298, 18.186], [0.804, 0.138, 17.656], [6.485, 6.4, 15.847]]}, "run_times": ["melt and quench of 2 cells with the learned potential PET-MAD, 64 runs (166 atoms): 3,004 to 6,030 s each on 4 vCPUs (AMD EPYC).", "r²SCAN relaxation, 127 runs (166 atoms): 113 to 1,209 s each on 16 vCPUs (AMD EPYC, Intel Xeon).", "HSE06 single point, 4 runs (166 atoms): 428 to 587 s each on 16 vCPUs (AMD EPYC)."]}